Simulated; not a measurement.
{"property": "how strain changes a point defect's energies", "host": "fluorite-type CoSi2", "formula": "CoSi2", "defect": "Ru on a site of Co", "symbol": "Ru_Co", "method": "Plane-wave PAW DFT, in a supercell of 96 sites with 6×6×6 k-points, Methfessel–Paxton smearing of 0.2 eV and the defect's own symmetry, at 0 K and without vibrations, dispersion or spin–orbit coupling. It started on that site and was rattled and relaxed, and no other site was searched. PBEsol relaxed the atoms to 0.005 eV/Å without strain, and to 0.01 at each strain of the series. r²SCAN and RPBE each moved the atoms again, without strain. Each method has its own lattice and elastic constants, and its cutoff's middle is 390 eV in PBEsol, 570 eV in r²SCAN and 390 eV in RPBE. Each relaxed cell was searched for lower electronic states of that symmetry. A strained one starts from the unstrained structure and magnetic order, so another form may come lower under strain. Dipoles come from the stress less the perfect supercell's, averaged over the defect's own symmetry.", "known_error": "On about 4×4×4 k-points the main method (PBEsol, or RPBE in Fe, Co and Ni) missed 63 measured volumes of solutes and vacancies in elemental metals by just over 25% of their mean size on average, with every clear sign right, which narrowly fails a mark that was set beforehand. It was worst in iron and for both vacancies that were checked, whose contractions came out about twice the measured ones. No compound was checked. The series' departures from straight lines depend on the k-mesh, and are unsure.", "definitions": "Strain and stress are positive in tension. The conventional cell's a lies along x and its b in the plane of x and y, and tensors are listed as xx, yy, zz, yz, xz and xy. The elastic dipole is minus the formation energy's slope in the strain, with the atoms' chemical potentials fixed. The relaxation volume is that energy's slope in the pressure, where 1 Å³ is 6.24 meV/GPa. It's the crystal's change of volume at a fixed number of sites. An atom's listed neighbours are only its nearest, and may leave out bonds that are over about a tenth longer. Under biaxial strain the crystal is a film on the named plane with a free face, and under uniaxial stress a bar along the named direction with free sides, both by linear elasticity.", "notes": [], "host_crystal": {"space_group": "Fm-3m", "a_b_c_Å": {"PBEsol": [5.312, 5.312, 5.312], "r²SCAN": [5.315, 5.315, 5.315], "RPBE": [5.391, 5.391, 5.391]}, "volume_per_atom_Å3": {"PBEsol": 12.49, "r²SCAN": 12.51, "RPBE": 13.05}, "bulk_modulus_GPa": {"PBEsol": 194, "r²SCAN": 197, "RPBE": 171}, "elastic_constants_in_PBEsol_GPa": {"C11": 263, "C12": 160, "C44": 96}}, "structure_in_PBEsol": {"point_group_within_0.04_Å": "m-3m", "in_words": "One Ru has 8 Si at 2.40 Å, and lies on a site of Co, which in the perfect crystal has 8 neighbours at a mean 2.30 Å.", "nearest_atoms_Å": ["Ru 0.00 0.00 0.00", "Si 1.39 1.39 1.39", "Si -1.39 -1.39 -1.39", "Si 1.39 1.39 -1.39", "Si 1.39 -1.39 1.39", "Si -1.39 1.39 -1.39", "Si 1.39 -1.39 -1.39", "Si -1.39 -1.39 1.39", "Si -1.39 1.39 1.39"]}, "Bader_charges_and_volumes_in_PBEsol": "Ru -1.60 e and 19.1 Å³; the perfect host's Co -1.17 e and 13.5 Å³; the perfect host's Si +0.58 e and 12.0 Å³", "elastic_dipole_eV": {"PBEsol": [8.5, 8.5, 8.5, 0.0, 0.0, 0.0], "r²SCAN": [8.8, 8.8, 8.8, 0.0, 0.0, 0.0], "RPBE": [7.6, 7.6, 7.6, 0.0, 0.0, 0.0]}, "relaxation_volume_Å3": {"PBEsol": 7.0, "r²SCAN": 7.2, "RPBE": 7.1}, "slopes_of_the_formation_energy": {"meV_per_%_of_biaxial_strain": {"(0 0 1)": {"PBEsol": -66, "r²SCAN": -70, "RPBE": -57}}, "meV_per_%_of_strain_under_uniaxial_stress": {"[1 0 0]": {"PBEsol": -21, "r²SCAN": -22, "RPBE": -18}}}, "agreement_of_the_methods": "Each of the defect's volumes and slopes has 3 methods. Of the 3 that aren't close to zero, they agree on every sign, and their range is a median 19% of the largest size.", "series_in_PBEsol": {"hydrostatic_pressure": {"volume_change_%": [-1.5, 0.0, 1.5], "pressure_GPa": [3.02, 0.0, -2.81], "defect": {"change_in_formation_energy_meV": [131, 0, -124], "mean_distance_from_Ru_to_its_8_nearest_Si_Å": [2.389, 2.401, 2.413]}}, "biaxial_strain_on_(0 0 1)": {"strain_%": [-2.0, -1.0, 0.0, 1.0, 2.0], "stress_GPa": [-4.57, -2.27, 0.0, 2.28, 4.63], "volume_change_per_unit_strain": 0.78, "defect": {"change_in_formation_energy_meV": [105, 60, 0, -72, -152], "mean_distance_from_Ru_to_its_8_nearest_Si_Å": [2.393, 2.396, 2.401, 2.408, 2.415]}}, "uniaxial_stress_along_[1 0 0]": {"strain_%": [-1.0, 0.0, 1.0], "stress_GPa": [-1.47, 0.0, 1.36], "volume_change_per_unit_strain": 0.24, "defect": {"change_in_formation_energy_meV": [18, 0, -23], "mean_distance_from_Ru_to_its_8_nearest_Si_Å": [2.4, 2.401, 2.404]}}}, "run_times": ["PBEsol relaxation, in the DFT code (96 atoms): 48 s on 16 vCPUs (AMD EPYC).", "PBEsol relaxation and search for lower states of the perfect supercell, in the DFT code (96 atoms): 55 s on 16 vCPUs (AMD EPYC).", "PBEsol relaxation and search for lower states, in the DFT code (96 atoms): 156 s on 16 vCPUs (AMD EPYC).", "PBEsol relaxations and searches for lower states under strain of the perfect supercell, in the DFT code, 3 runs (96 atoms): 101 to 382 s each on 16 vCPUs (AMD EPYC).", "PBEsol relaxations and searches for lower states under strain, in the DFT code, 3 runs (96 atoms): 386 to 1,123 s each on 16 vCPUs (AMD EPYC).", "r²SCAN relaxation and search for lower states of the perfect supercell, in the DFT code (96 atoms): 144 s on 16 vCPUs (AMD EPYC).", "r²SCAN relaxation and search for lower states, in the DFT code (96 atoms): 565 s on 16 vCPUs (AMD EPYC).", "RPBE relaxation and search for lower states of the perfect supercell, in the DFT code (96 atoms): 84 s on 16 vCPUs (AMD EPYC).", "RPBE relaxation and search for lower states, in the DFT code (96 atoms): 163 s on 16 vCPUs (AMD EPYC)."]}